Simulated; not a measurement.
{"formula": "Tl2CeP2S7", "space_group": "P2_1/c", "property": "the band gap in LAK, TASK, mTASK or HLE17, semilocal stand-ins for a hybrid", "method": {"name": "a meta-GGA made for gaps, starting from the crystal as relaxed in r²SCAN+rVV10", "program": "VASP 6.6.1", "settings": {"functional": "LAK"}, "run_in": "LAK", "in_general": "Each meta-GGA is self-consistent on the ground state's structure and magnetic order, without spin–orbit coupling. Against measured gaps, our mean signed errors for s–p semiconductors and for insulators over 4.5 eV were: TASK +0.1 and −0.5 eV, mTASK +0.4 and +0.5, LAK −0.2 and −2.4, HLE17 −0.3 and −1.7, and r²SCAN −0.6 and −2.5. All were low for oxides with empty d shells, and TASK averaged −0.7 in oxides and fluorides. VASP gives the levels, and our own scripts find the band edges. Any check in GPAW calls Libxc through a wrapper of our own for LAK and HLE17, and makes some of its PAW files afresh.", "caveats": ["In an insulator, potentials of this kind put the f levels of Ce too near the Fermi level. So a real gap that involves them usually comes out too small, and is often missing where the shell holds electrons."]}, "notes": ["In an insulator, potentials of this kind put the f levels of Ce too near the Fermi level. So a real gap that involves them usually comes out too small, and is often missing where the shell holds electrons."], "values": {"band_gap_in_LAK_in_eV": 1.22, "excess_of_the_least_direct_gap_over_the_band_gap_in_LAK_in_eV": 0}, "structure": {"cell": {"a": 9.219, "b": 6.714, "c": 20.46, "beta": 107.95}, "sites": [["Tl", "4e", 0.1782, 0.0152, 0.3145], ["Tl", "4e", 0.2465, 0.5153, 0.4907], ["Ce", "4e", 0.3373, 0.0277, 0.6514], ["P", "4e", 0.034, 0.0074, 0.453], ["P", "4e", 0.4312, 0.5121, 0.334], ["S", "4e", 0.0494, 0.2445, 0.6005], ["S", "4e", 0.0734, 0.7484, 0.0997], ["S", "4e", 0.2178, 0.0003, 0.7661], ["S", "4e", 0.2622, 0.0229, 0.4885], ["S", "4e", 0.4111, 0.0577, 0.2175], ["S", "4e", 0.4486, 0.7458, 0.3994], ["S", "4e", 0.4758, 0.2376, 0.8935]], "relaxed_in": "r²SCAN+rVV10", "starting_structure": "a measured one from the Crystallography Open Database"}, "notes_on_the_results": {"notes": ["Band gap in LAK, by VASP, on the structure and in the magnetic order that r²SCAN+rVV10 gave: 1.22 eV, direct, at the zone-boundary point k = (0.5, 0, 0). Both edges belong to the majority spin. Here k is in the reciprocal axes of the conventional cell.", "Band gap in r²SCAN+rVV10 itself, by our DFT code in the ground state: 0.92 eV, indirect, from a point near k = (0.17, 0.33, 0) to the zone-boundary point k = (0.5, 0, 0).", "Moments within atomic spheres in LAK: Ce 0.99 μB (r²SCAN+rVV10 has 0.99)."]}, "run_times": {"this_calculation": ["VASP, LAK ground state and band-edge search, including its r²SCAN start (48 atoms, 18 k-points, spin-polarised): 2.9 h on 60 vCPUs (Intel Xeon)."]}}